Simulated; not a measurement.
{"conductor": "Cu (fcc)", "grain_boundary": "asymmetric 52.2° boundary (3 -4 0)/(2 -11 10) (Σ75)", "guest": "H", "series": ["One H atom in each repeat of the asymmetric 52.2° boundary (3 -4 0)/(2 -11 10) (Σ75) of Cu (fcc)"], "method_of_the_energies": "Plane-wave PAW DFT in our DFT code, at 0 K, without vibrations or spin–orbit coupling. The periodic cell has 251 atoms, and two boundaries about 15 Å apart, which an inversion makes alike. r²SCAN relaxed its atoms (to 0.015 eV/Å, on a coarser mesh, and without the program's test for saddles) and its third vector. The energies are single points on a mesh of 20 k-points in the whole zone, in a single layer along the normal, with a Gaussian smearing of 0.15 eV extrapolated to none, and with the search for lower electronic states on. Those in PBEsol and RPBE are on r²SCAN's structures, scaled evenly to each method's own bulk volume. The plane waves fade out smoothly around 540 eV in r²SCAN, 510 eV in PBEsol and 510 eV in RPBE. The segregation energy is the cost of moving the guest to the boundary from the perfect crystal, so a negative one favours the boundary. In the perfect crystal the guest has the lowest of 3 forms that r²SCAN relaxed, in holes that a learned potential proposed or in an atom's place. That cell is fixed, and has 144 sites and 78 k-points. Any of the host's atoms that are gained or lost count at the bulk's energy. The clean boundary has the same cutoffs and k-points.", "method_of_the_resistance": "Landauer transmission at zero bias between two semi-infinite perfect crystals, from plane-wave PAW DFT in our DFT code, in r²SCAN, PBEsol and LAK (the meta-GGA of Lebeda, Aschebrock and Kümmel), all on one structure. The junction's potential comes from a slab of 379 atoms, with about 15 Å or more of each crystal, k-points that span 38 Å or more, a Gaussian smearing of 0.1 eV and no search for lower electronic states. Each crystal's potential comes from a bulk run of its own. The plane waves fade out smoothly around 540 eV in r²SCAN, 510 eV in PBEsol and 570 eV in LAK. The conductance per area, G, is averaged over the electrons' energies at 300 K, with the atoms at rest, and is summed over 62 inequivalent k-points in r²SCAN, on a fixed mesh of 12×10. With G₁ and G₂ the perfect crystals' ballistic conductances, the specific resistance is 1/G − (1/G₁ + 1/G₂)/2, a formula that takes the arriving electrons' directions to be randomised. 1 fΩ m² is 10⁻¹⁵ Ω m². The junction is one boundary of the periodic cell, cut midway to the next on each side, and not relaxed again. The program's second, refined self-consistent run was left out.", "structure_found_by": "The clean boundary is the lowest that r²SCAN relaxed after a search on learned potentials. The learned potential PET-MAD relaxed one H atom in each of 176 of the boundary's holes, which gave 151 unlike sites that lie within 4 Å of its plane and beside a disturbed atom. This series takes that potential's three lowest, and others spread evenly over its ranks. This one was number 48 from the lowest, and r²SCAN relaxed it, with no annealing. The guests repeat with the cell.", "tests": "For three lone O and C atoms at such boundaries in Ru and Cu, finer meshes at the boundary changed the segregation energy by at most 0.025 eV (2.5%). A finer sum over k-points, with 15 Å of each crystal in place of 11, changed the added resistance by at most 3% of itself. Thicker grains weren't tested with a guest. Without one, grains about 1.7 times as thick changed the resistance by 7% in MoSi2, by 4% in Cu and by under 2% in seven other conductors. On 15 ordered grain boundaries in 11 conductors, 25 Å of each crystal in the slab changed the resistance by at most 0.5%. As a second code, SIESTA with TBtrans repeated 21 of our smaller general boundaries and faults in PBEsol, on the same structures and by the same formula. Of those, 9 had guests, and all were drawn at random. Our DFT code's whole resistance differed from SIESTA's by a median 0.9%, and by at most 19%.", "lab_check": "We found no usable measurement of what a known amount of an impurity adds to a boundary's resistance. On elemental metals' clean boundaries this method missed its lab check, as in earlier studies, since real polycrystals resisted up to several times as much. These energies haven't been compared with measurements.", "geometry": {"chosen": "At random, from the boundaries with unlike planes on the two sides that fit a small periodic cell, are turned by over 15° and lie over 10° from a symmetric one, leaving out those near Σ3 to Σ11. It stands for a general boundary, but isn't a draw from a real film's.", "lower grain": {"plane": "(3 -4 0)", "along_x": "[4 3 1]"}, "upper grain": {"plane": "(2 -11 10)", "along_x": "[5 0 -1]"}, "disorientation_deg": 52.2, "that_smallest_equivalent_rotation's_axis_from_the_boundary's_normal_deg": 90, "sigma": 75, "largest_strain_of_either_grain_in_the_plane_percent": 0.0, "r²SCAN_lattice_constants_A": [3.576, 3.576, 3.576]}, "guests_per_nm2": 1.04, "segregation_energy_eV": {"r²SCAN": -0.07, "PBEsol": -0.07, "RPBE": -0.06}, "resistance": {"r²SCAN": {"specific_resistance_fOhm_m2": 0.22, "conductance_per_fOhm_m2": 0.9295, "perfect_crystal's_ballistic_conductance_per_fOhm_m2": 1.17, "percent_of_channels_reflected": 20.4, "percent_that_must_reflect_for_want_of_a_channel_at_the_same_wavevector_of_this_cell": 3.0, "change_in_the_resistance_on_every_other_k_point_percent": -0.1}, "PBEsol": {"specific_resistance_fOhm_m2": 0.217, "conductance_per_fOhm_m2": 0.9324, "perfect_crystal's_ballistic_conductance_per_fOhm_m2": 1.17, "percent_of_channels_reflected": 20.2, "percent_that_must_reflect_for_want_of_a_channel_at_the_same_wavevector_of_this_cell": 3.0, "change_in_the_resistance_on_every_other_k_point_percent": -0.1}, "LAK": {"specific_resistance_fOhm_m2": 0.227, "conductance_per_fOhm_m2": 0.9221, "perfect_crystal's_ballistic_conductance_per_fOhm_m2": 1.17, "percent_of_channels_reflected": 20.9, "percent_that_must_reflect_for_want_of_a_channel_at_the_same_wavevector_of_this_cell": 3.0, "change_in_the_resistance_on_every_other_k_point_percent": -0.3}}, "its_range_across_methods_as_percent_of_their_mean": 4.5, "resistivity_that_one_such_boundary_across_a_line_every_10_nm_would_add_uOhm_cm": {"r²SCAN": 2.2, "PBEsol": 2.17, "LAK": 2.27}, "the_clean_boundary": {"r²SCAN_energy_J_m2": 0.93, "specific_resistance_fOhm_m2": {"r²SCAN": 0.196, "PBEsol": 0.195, "LAK": 0.202}}, "added_resistance": {"fOhm_m2": {"r²SCAN": 0.024, "PBEsol": 0.022, "LAK": 0.025}, "as_percent_of_the_clean": {"r²SCAN": 12.2, "PBEsol": 11.2, "LAK": 12.5}, "agreement": "Every method has the resistance rise.", "fOhm_m2_on_every_other_k_point": {"r²SCAN": 0.021, "PBEsol": 0.019, "LAK": 0.023}}, "the_boundary": {"about": "In r²SCAN, against the perfect crystal with as many atoms. An atom is disturbed if its dozen or so nearest neighbours lie, as a root mean square, over 0.25 Å from their places on either side. Those counts, the distances and the holes are of the host's atoms alone. A guest's neighbours reach to 1.25 times its shortest bond to another element, allowing for the atoms' sizes.", "guests": [{"height_over_the_boundary's_plane_A": -2.8, "neighbours_A": [["Cu", 1.78], ["Cu", 1.79], ["Cu", 1.8], ["Cu", 1.83], ["Cu", 1.84], ["Cu", 2.0]], "Voronoi_volume_A3": 6.2, "Bader_charge_e": -0.28}], "the_guest_in_the_bulk": {"sort": "an added atom", "neighbours_A": [["Cu", 1.83], ["Cu", 1.83], ["Cu", 1.83], ["Cu", 1.83], ["Cu", 1.83], ["Cu", 1.83]], "Voronoi_volume_A3": 6.1, "Bader_charge_e": -0.28}, "farthest_that_a_host_atom_moved_A": 0.13, "with_the_guests": {"repeat's_area_A2": 95.9, "excess_volume_A3_per_A2": 0.24, "disturbed_atoms_per_nm2": 38.6, "thickness_of_their_layer_A": 5.9, "change_in_pairs_within_3.05_A_per_nm2": {"Cu–Cu": -11.5}, "shortest_distances_A": {"Cu–Cu": {"here": 2.3, "in_the_bulk": 2.53}}, "roomiest_hole's_distance_to_its_atoms_A": {"here": 1.98, "in_the_bulk": 1.79}}, "clean": {"repeat's_area_A2": 95.9, "excess_volume_A3_per_A2": 0.21, "disturbed_atoms_per_nm2": 38.6, "thickness_of_their_layer_A": 5.9, "change_in_pairs_within_3.05_A_per_nm2": {"Cu–Cu": -10.4}, "shortest_distances_A": {"Cu–Cu": {"here": 2.29, "in_the_bulk": 2.53}}, "roomiest_hole's_distance_to_its_atoms_A": {"here": 2.0, "in_the_bulk": 1.79}}}, "structure": {"repeat_in_the_plane_A": [[9.1162, 0.0, 0.0], [2.1037, 10.5187, 0.0]], "lower_crystal": {"fills_the_heights_below_A": -0.179, "vectors_A": [[0.7012, 3.5062, 0.0], [-8.415, 3.5062, 0.0], [-2.4544, 0.4909, 0.3576]], "atoms_A": [["Cu", 0.0, 0.0, 0.0]]}, "atoms_between_A": [["Cu", 0.698, 3.5, -0.015], ["Cu", 0.0, 0.0, 0.0], ["Cu", 1.406, 7.019, 0.015], ["Cu", 8.062, 7.502, 0.351], ["Cu", 6.653, 0.493, 0.362], ["Cu", 7.363, 3.998, 0.367], ["Cu", 5.61, 7.99, 0.709], ["Cu", 4.204, 0.978, 0.717], ["Cu", 4.908, 4.493, 0.723], ["Cu", 2.45, 4.984, 1.056], ["Cu", 1.749, 1.464, 1.061], ["Cu", 3.153, 8.487, 1.071], ["Cu", 8.398, 1.959, 1.43], ["Cu", 9.118, 5.475, 1.433], ["Cu", 9.804, 8.98, 1.437], ["Cu", 6.66, 5.965, 1.791], ["Cu", 5.954, 2.464, 1.792], ["Cu", 7.349, 9.454, 1.794], ["Cu", 4.201, 6.459, 2.13], ["Cu", 3.508, 2.948, 2.149], ["Cu", 4.896, 9.939, 2.151], ["Cu", 1.035, 3.433, 2.453], ["Cu", 2.434, 10.441, 2.49], ["Cu", 1.748, 6.959, 2.516], ["Cu", 8.406, 7.432, 2.852], ["Cu", 7.72, 3.952, 2.87], ["Cu", 6.979, 0.408, 2.875], ["Cu", 4.54, 0.897, 3.208], ["Cu", 5.937, 7.907, 3.229], ["Cu", 5.272, 4.446, 3.246], ["Cu", 2.792, 4.924, 3.517], ["Cu", 2.097, 1.381, 3.541], ["Cu", 3.485, 8.408, 3.592], ["Cu", 8.719, 1.873, 3.915], ["Cu", 10.155, 8.9, 3.937], ["Cu", 9.486, 5.436, 3.943], ["Cu", 6.298, 2.415, 4.261], ["Cu", 7.632, 9.346, 4.316], ["Cu", 7.031, 5.935, 4.33], ["Cu", 4.519, 6.384, 4.627], ["Cu", 3.876, 2.897, 4.647], ["Cu", 5.216, 9.838, 4.684], ["Cu", 1.36, 3.345, 4.86], ["Cu", 2.761, 10.372, 4.962], ["Cu", 2.106, 6.905, 5.083], ["Cu", 8.088, 3.927, 5.355], ["Cu", 8.765, 7.335, 5.395], ["Cu", 7.268, 0.325, 5.422], ["H", 8.97, 9.101, 5.537], ["Cu", 4.829, 0.846, 5.639], ["Cu", 6.184, 7.771, 5.805], ["Cu", 5.704, 4.49, 5.812], ["Cu", 3.08, 4.788, 5.939], ["Cu", 2.45, 1.324, 6.006], ["Cu", 3.776, 8.366, 6.182], ["Cu", 8.979, 1.778, 6.388], ["Cu", 9.842, 5.382, 6.496], ["Cu", 10.432, 8.901, 6.566], ["Cu", 6.623, 2.341, 6.646], ["Cu", 7.873, 9.088, 7.012], ["Cu", 4.558, 6.243, 7.108], ["Cu", 1.569, 3.178, 7.203], ["Cu", 7.611, 6.224, 7.221], ["Cu", 4.326, 3.038, 7.242], ["Cu", 5.486, 9.849, 7.267], ["Cu", 3.077, 10.384, 7.373], ["Cu", 2.27, 7.037, 7.751], ["Cu", 8.251, 3.826, 7.789], ["Cu", 5.274, 0.723, 7.933], ["Cu", 7.705, 0.338, 8.143], ["Cu", 5.956, 7.726, 8.339], ["Cu", 2.784, 4.758, 8.346], ["Cu", 2.915, 1.528, 8.48], ["Cu", 6.023, 4.911, 8.519], ["Cu", 9.291, 8.049, 8.697], ["Cu", 9.607, 5.577, 8.974], ["Cu", 6.44, 2.548, 8.984], ["Cu", 3.716, 8.708, 9.086], ["Cu", 0.882, 3.12, 9.429], ["Cu", 1.02, 0.647, 9.537], ["Cu", 4.138, 6.284, 9.544], ["Cu", 7.309, 9.324, 9.62], ["Cu", 4.32, 3.608, 9.781], ["Cu", 7.517, 6.636, 9.852], ["Cu", 4.71, 1.213, 10.11], ["Cu", 10.571, 9.626, 10.205], ["Cu", 7.854, 4.183, 10.21], ["Cu", 1.928, 7.179, 10.303], ["Cu", 8.178, 1.688, 10.38], ["Cu", 5.058, 10.217, 10.702], ["Cu", 2.271, 4.729, 10.715], ["Cu", 5.505, 7.8, 10.829], ["Cu", 2.579, 2.191, 10.906], ["Cu", 5.766, 5.227, 11.082], ["Cu", 8.89, 8.202, 11.269], ["Cu", 6.507, 0.212, 11.326], ["Cu", 6.116, 2.757, 11.398], ["Cu", 9.266, 5.744, 11.517], ["Cu", 3.317, 8.758, 11.712], ["Cu", 9.595, 3.253, 11.831], ["Cu", 0.818, 0.733, 11.905], ["Cu", 3.687, 6.29, 11.998], ["Cu", 6.836, 9.314, 12.254], ["Cu", 3.998, 3.779, 12.271], ["Cu", 7.168, 6.78, 12.423], ["Cu", 4.348, 1.277, 12.442], ["Cu", 7.509, 4.303, 12.716], ["Cu", 10.32, 9.759, 12.779], ["Cu", 1.565, 7.293, 12.86], ["Cu", 7.856, 1.781, 12.873], ["Cu", 1.895, 4.811, 13.169], ["Cu", 4.709, 10.304, 13.284], ["Cu", 5.082, 7.828, 13.342], ["Cu", 2.235, 2.308, 13.37], ["Cu", 5.41, 5.326, 13.604], ["Cu", 8.567, 8.325, 13.809], ["Cu", 6.123, 0.314, 13.832], ["Cu", 5.753, 2.83, 13.847], ["Cu", 8.918, 5.84, 14.04], ["Cu", 2.972, 8.844, 14.281], ["Cu", 9.249, 3.338, 14.304], ["Cu", 0.493, 0.829, 14.357], ["Cu", 3.314, 6.354, 14.491], ["Cu", 3.644, 3.857, 14.766], ["Cu", 6.468, 9.373, 14.783], ["Cu", 3.996, 1.363, 14.874], ["Cu", 6.82, 6.866, 14.939]], "upper_crystal": {"fills_the_heights_above_A": 15.075, "vectors_A": [[9.1162, 0.0, 0.0], [2.1037, 10.5187, 0.0], [0.3506, -2.5011, 0.1192]], "atoms_A": [["Cu", 6.811, 6.87, 15.015]]}}, "run_times": ["relaxations of the guest in the boundary's holes, on the learned potential PET-MAD (251 atoms): 463 s on 32 vCPUs (Intel Xeon).", "r²SCAN relaxation of the boundary with its guest, in our DFT code (251 atoms): 461 s on 16 vCPUs (Intel Xeon 6975P-C).", "r²SCAN single points of the grains' perfect crystals, in our DFT code, 2 runs (1 atoms): 8 to 14 s each on one H200.", "r²SCAN relaxation of the clean boundary, in our DFT code (249 atoms): 11 s on one H200.", "relaxations of the guest in the perfect crystal's holes, on the learned potential PET-MAD (145 atoms): 55 s on 32 vCPUs (Intel Xeon).", "r²SCAN relaxation of the guest in the perfect crystal, in our DFT code, 3 runs (144 to 145 atoms): 13 to 20 s each on one H200.", "r²SCAN single point of the perfect supercell, in our DFT code (144 atoms): 45 s on 16 vCPUs (AMD EPYC).", "r²SCAN single point of the guest in the perfect crystal, in our DFT code (145 atoms): 87 s on one H200.", "r²SCAN single point of the perfect supercell, in our DFT code (144 atoms): 127 s on one H200.", "PBEsol relaxation of the bulk, in our DFT code (1 atoms): 6 s on 16 vCPUs (AMD EPYC).", "PBEsol single point of the guest in the perfect crystal, in our DFT code (145 atoms): 83 s on one H200.", "PBEsol single point of the perfect supercell, in our DFT code (144 atoms): 35 s on one H200.", "RPBE relaxation of the bulk, in our DFT code (1 atoms): 6 s on 16 vCPUs (AMD EPYC).", "RPBE single point of the guest in the perfect crystal, in our DFT code (145 atoms): 66 s on one H200.", "RPBE single point of the perfect supercell, in our DFT code (144 atoms): 41 s on one H200.", "r²SCAN single point of the bicrystal with its guests, in our DFT code (251 atoms): 195 s on one H100.", "PBEsol single point of the bicrystal with its guests, in our DFT code (251 atoms): 47 s on one H100.", "PBEsol single points of the grains' perfect crystals, in our DFT code (1 atoms): 14 s on one H200.", "RPBE single point of the bicrystal with its guests, in our DFT code (251 atoms): 60 s on one H100.", "RPBE single points of the grains' perfect crystals, in our DFT code (1 atoms): 12 s on one H200.", "r²SCAN single point of the bicrystal, in our DFT code (249 atoms): 128 s on one H200.", "PBEsol single point of the bicrystal, in our DFT code (249 atoms): 43 s on one H200.", "RPBE single point of the bicrystal, in our DFT code (249 atoms): 45 s on one H200.", "r²SCAN transmission in our DFT code (379 atoms): 284 s on one H100.", "PBEsol transmission in our DFT code (379 atoms): 248 s on one H100.", "LAK transmission in our DFT code (379 atoms): 295 s on one H100.", "r²SCAN transmission in our DFT code (378 atoms): 236 s on one H200.", "PBEsol transmission in our DFT code (378 atoms): 226 s on one H200.", "LAK transmission in our DFT code (378 atoms): 264 s on one H200.", "r²SCAN relaxation of the boundary with its guests taken out again, in our DFT code (249 atoms): 498 s on 16 vCPUs (Intel Xeon Platinum 8488C)."]}